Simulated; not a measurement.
{"material": "amorphous SiO₂/largely crystalline HfO₂ with an oxide layer of 50% Al and 50% Lu", "family": "dipole layers between amorphous silica and largely crystalline hafnia", "design": {"dopant": "Al", "codopant": "Lu", "share": 50}, "added_cations_1e14_per_cm2": {"Al": 3.63, "Lu": 3.63}, "method": "Learned potentials made this structure. NEP89 quenched the two films, and PET-MAD relaxed them, and then, with every mass set to 25 u, melted the middle of the stack at 5000 K, held it at 3200 K for 4.5 ps, cooled it to 1400 K in 9 ps and then to 100 K, and relaxed it. r²SCAN at 500 eV (PAW, Γ point, dipole correction) then relaxed it for up to 12 steps, towards 0.12 eV/Å. Atoms tagged 0 stayed where the potentials put them, and those tagged 2 moved as one body. The undoped stacks' and crystalline oxides' values were calculated beforehand in the DFT code, with the same PAW files. A threshold shift is the vacuum step of a blank, which is the same stack with a layer of HfO₂, less this stack's.", "check_against_measurements": "This method missed its check: for six elements, differences between mean shifts were 0.32 V off, where 0.25 was allowed and predicting no change gives 0.44. That supports a large change's direction, and not its size. The other quantities are unchecked. Measured with Al alone, in other stacks: +40 mV for each 10¹⁴/cm² (Suarez-Segovia et al., IEEE Electron Device Letters), and +0.12 V for 0.56 nm of its oxide (Zheng et al., IEEE Transactions on Electron Devices, 2022). No measured shift was compared for Lu.", "limits": "There is no silicon channel, gate metal or fixed charge, and the layer was put at the interface by hand. The potentials have no explicit long-range electrostatics. PET-MAD's energies favour large dipoles more than r²SCAN's do, so it probably exaggerates differences between layers. The slab's free faces can set its gap. The melt's height is fixed by an assumed volume for each oxide, which the added thickness mostly repeats.", "note": "This is one small glass. Its step scatters from glass to glass by 0.6 to 1.2 V, depending on the layer, so only the mean of many is a prediction. A state's shares are as the DFT code divides it among the atoms, and another division would give other shares.", "zero_of_the_shifts": "The blank only adds HfO₂ to HfO₂, which should shift nothing, yet its vacuum step lies 0.26 ± 0.05 V from that of the stack with no layer, for an unknown cause. So the zero of these shifts is unsure by about that much, and those from the blank were mostly more negative than the measured ones. This layer's mean shift is negative from the blank and positive from the stack with no layer, so the calculation doesn't show which way it moves a threshold.", "threshold_shift_of_all_cells_V": {"mean": -0.135, "standard_error": 0.084, "cells": 128, "mean_from_the_stack_with_no_layer": 0.13}, "r2SCAN": {"vacuum_step_hafnia_less_silica_eV": -1.115, "slab_gap_eV": 4.008, "highest_filled_state_shares": {"O": 0.92, "Si": 0.0, "Hf": 0.08, "Lu": 0.0, "Al": 0.0}, "lowest_empty_state_shares": {"O": 0.53, "Si": 0.15, "Hf": 0.25, "Lu": 0.06, "Al": 0.01}, "threshold_shift_V": -0.18, "largest_force_left_eV_per_angstrom": 0.114, "dopants": {"Al": {"effective_coordination_number": 4.41, "oxygen_bond_angstrom": 1.822, "share_of_its_oxygens_on_Si": 0.33, "share_of_its_oxygens_on_Hf": 0.42}, "Lu": {"effective_coordination_number": 4.8, "oxygen_bond_angstrom": 2.186, "share_of_its_oxygens_on_Si": 0.65, "share_of_its_oxygens_on_Hf": 0.35}}, "Si_O_Si_bridges": 40, "oxygens_on_one_Si": 16, "O_O_bonds": 0}, "structure_from_the_learned_potentials": {"cell_angstrom": [10.5, 10.5, 29.0], "elements": "O O Si O O O O Si O O O Si O O O Si O Si Si O O O O O O O Si O Si Si O O O Si O O Si O Si O Si O O O O Si O O Si O Si O O O O Si O O Si O O Si Si O O Si Si O Si Si O O O O Hf O O O O O O O O O Hf Hf O Hf Hf O O Hf O Hf O O O Hf O Hf Hf O O O O O O Hf Hf O O O Hf Hf O O Hf O Hf O O Hf O O O Hf O O O O Hf Hf O Hf O O O Hf O O O O Hf Hf O Lu Al O O Al Lu O O O Al O O O O O Lu Al Lu O", "tags": "10001001100001100100101100100110101011111001100111110011100001001111001122121112221222121112211211212121222122111212121122221221111222112111212111111111111111111111", "positions_angstrom": [[6.413, 9.711, 9.749], [10.329, 9.98, 5.556], [3.38, 1.358, 6.259], [6.757, 5.049, 8.453], [0.884, 9.424, 9.96], [6.169, 8.656, 5.755], [4.841, 9.188, 7.938], [3.792, 8.615, 12.142], [5.495, 3.816, 12.782], [3.032, 5.545, 5.33], [8.821, 7.913, 5.632], [7.364, 7.682, 6.299], [7.902, 3.769, 6.484], [7.812, 7.597, 10.379], [8.135, 3.216, 12.687], [0.332, 0.782, 6.374], [10.494, 8.426, 7.664], [3.624, 2.24, 9.285], [10.331, 9.633, 8.753], [9.469, 2.91, 8.48], [8.715, 5.154, 10.921], [4.723, 3.605, 9.08], [4.6, 9.639, 13.05], [1.991, 2.459, 9.684], [10.488, 4.592, 6.776], [1.016, 7.548, 5.365], [0.394, 3.101, 9.549], [3.54, 8.05, 5.993], [9.413, 3.357, 6.919], [0.78, 4.578, 14.247], [1.074, 0.811, 14.533], [0.295, 0.471, 7.978], [10.241, 2.972, 11.016], [10.304, 8.426, 6.034], [1.033, 6.232, 14.505], [1.853, 0.997, 5.938], [0.71, 9.108, 11.54], [6.068, 5.573, 10.778], [7.315, 6.118, 16.207], [4.304, 0.859, 9.977], [9.292, 3.96, 11.877], [9.912, 2.078, 6.052], [6.963, 6.157, 5.995], [6.729, 3.051, 10.558], [0.826, 4.647, 9.239], [3.625, 4.202, 6.097], [1.872, 6.428, 7.496], [2.169, 8.955, 12.347], [7.577, 8.714, 9.259], [4.104, 8.774, 10.537], [6.061, 4.267, 9.721], [0.059, 10.454, 12.198], [3.558, 1.579, 7.866], [3.666, 2.724, 5.407], [3.913, 7.182, 12.909], [4.822, 9.829, 9.503], [6.193, 5.54, 15.242], [4.324, 0.111, 5.792], [2.386, 6.914, 6.012], [5.187, 4.408, 6.464], [7.48, 7.823, 7.898], [10.294, 0.003, 13.808], [4.714, 9.126, 6.336], [2.556, 3.998, 7.32], [7.464, 6.58, 12.737], [7.532, 6.246, 11.146], [6.6, 2.807, 12.212], [8.8, 6.306, 15.48], [6.7, 4.818, 6.841], [1.29, 4.928, 7.732], [6.298, 1.32, 12.669], [8.823, 9.73, 9.24], [6.384, 5.746, 23.605], [1.134, 8.5, 21.844], [2.752, 3.282, 18.149], [1.125, 5.772, 21.653], [0.908, 2.776, 18.462], [3.01, 7.076, 19.884], [4.643, 2.021, 17.593], [4.638, 8.502, 21.833], [4.636, 0.527, 21.648], [6.384, 0.496, 23.6], [6.944, 7.614, 16.691], [2.881, 5.747, 23.599], [9.886, 9.62, 22.142], [8.132, 1.783, 23.238], [9.351, 6.909, 18.102], [8.133, 7.032, 23.235], [0.81, 1.251, 19.657], [2.925, 1.887, 19.644], [7.463, 5.048, 17.532], [4.634, 1.785, 23.231], [4.632, 3.25, 21.842], [4.592, 0.756, 19.546], [6.483, 4.555, 19.899], [9.884, 8.185, 23.67], [4.618, 10.029, 17.868], [8.004, 0.799, 19.48], [6.382, 8.187, 23.657], [4.634, 5.976, 19.452], [4.633, 7.037, 23.226], [5.897, 0.194, 15.483], [6.381, 2.937, 23.666], [6.258, 1.969, 19.736], [1.13, 3.248, 21.842], [9.881, 5.743, 23.605], [8.14, 8.497, 21.844], [10.045, 8.981, 18.075], [9.879, 4.367, 22.135], [9.88, 2.935, 23.662], [6.512, 7.113, 19.523], [9.895, 5.011, 19.985], [8.123, 5.803, 19.434], [2.88, 4.368, 22.135], [9.784, 9.94, 19.867], [2.887, 8.186, 23.656], [2.772, 8.626, 18.482], [9.887, 0.494, 23.614], [0.099, 6.04, 16.59], [2.801, 9.826, 16.05], [2.881, 2.936, 23.662], [2.887, 9.619, 22.131], [8.139, 0.521, 21.657], [4.635, 5.772, 21.649], [7.984, 9.742, 17.952], [1.132, 1.783, 23.234], [2.888, 0.495, 23.599], [1.573, 5.26, 17.749], [8.883, 0.57, 14.207], [3.169, 9.752, 20.042], [6.237, 3.295, 18.186], [6.384, 4.368, 22.136], [8.13, 3.243, 21.842], [1.13, 7.034, 23.234], [9.486, 1.976, 19.886], [6.31, 9.876, 19.957], [8.131, 5.771, 21.653], [1.264, 5.957, 19.624], [4.558, 4.542, 18.03], [1.37, 10.331, 18.211], [1.129, 0.525, 21.653], [2.302, 1.954, 16.449], [6.39, 9.62, 22.131], [6.164, 8.607, 18.204], [0.107, 4.219, 15.647], [9.529, 7.025, 13.482], [1.315, 0.406, 16.456], [1.986, 3.598, 13.882], [10.388, 7.764, 11.769], [5.283, 0.53, 13.801], [7.982, 0.493, 16.073], [10.084, 10.408, 16.594], [4.436, 7.475, 17.97], [7.655, 1.959, 17.582], [2.358, 2.087, 14.655], [2.849, 4.572, 19.976], [0.94, 7.905, 19.134], [1.014, 7.863, 16.6], [3.951, 1.414, 14.582], [10.203, 4.772, 12.992], [2.022, 8.277, 14.695], [4.288, 0.607, 16.315], [5.497, 5.77, 13.337], [0.025, 8.898, 14.242]]}, "structure_after_r2SCAN": {"cell_angstrom": [10.5, 10.5, 29.0], "elements": "O O Si O O O O Si O O O Si O O O Si O Si Si O O O O O O O Si O Si Si O O O Si O O Si O Si O Si O O O O Si O O Si O Si O O O O Si O O Si O O Si Si O O Si Si O Si Si O O O O Hf O O O O O O O O O Hf Hf O Hf Hf O O Hf O Hf O O O Hf O Hf Hf O O O O O O Hf Hf O O O Hf Hf O O Hf O Hf O O Hf O O O Hf O O O O Hf Hf O Hf O O O Hf O O O O Hf Hf O Lu Al O O Al Lu O O O Al O O O O O Lu Al Lu O", "tags": "10001001100001100100101100100110101011111001100111110011100001001111001122121112221222121112211211212121222122111212121122221221111222112111212111111111111111111111", "positions_angstrom": [[6.414, 9.748, 9.724], [10.329, 9.98, 5.556], [3.38, 1.358, 6.259], [6.757, 5.049, 8.453], [0.906, 9.412, 9.934], [6.169, 8.656, 5.755], [4.841, 9.188, 7.938], [3.768, 8.618, 12.119], [5.473, 3.739, 12.734], [3.032, 5.545, 5.33], [8.821, 7.913, 5.632], [7.364, 7.682, 6.299], [7.902, 3.769, 6.484], [7.746, 7.607, 10.375], [8.119, 3.241, 12.663], [0.332, 0.782, 6.374], [10.494, 8.426, 7.664], [3.617, 2.247, 9.283], [10.331, 9.633, 8.753], [9.469, 2.91, 8.48], [8.71, 5.162, 10.878], [4.723, 3.605, 9.08], [4.477, 9.697, 13.049], [1.985, 2.468, 9.674], [10.488, 4.592, 6.776], [1.016, 7.548, 5.365], [0.391, 3.11, 9.545], [3.54, 8.05, 5.993], [9.413, 3.357, 6.919], [0.775, 4.615, 14.207], [1.095, 0.801, 14.469], [0.295, 0.471, 7.978], [10.239, 2.989, 11.012], [10.304, 8.426, 6.034], [1.041, 6.261, 14.469], [1.853, 0.997, 5.938], [0.681, 9.089, 11.504], [6.061, 5.551, 10.78], [7.29, 6.117, 16.162], [4.301, 0.872, 9.976], [9.281, 3.982, 11.854], [9.912, 2.078, 6.052], [6.963, 6.157, 5.995], [6.75, 3.031, 10.52], [0.821, 4.656, 9.237], [3.625, 4.202, 6.097], [1.872, 6.428, 7.496], [2.128, 8.879, 12.308], [7.565, 8.727, 9.254], [4.112, 8.786, 10.526], [6.064, 4.256, 9.714], [0.059, 10.456, 12.148], [3.558, 1.579, 7.866], [3.666, 2.724, 5.407], [3.959, 7.189, 12.865], [4.821, 9.847, 9.496], [6.191, 5.486, 15.195], [4.324, 0.111, 5.792], [2.386, 6.914, 6.012], [5.187, 4.408, 6.464], [7.48, 7.823, 7.898], [10.29, 0.026, 13.757], [4.714, 9.126, 6.336], [2.556, 3.998, 7.32], [7.463, 6.557, 12.718], [7.524, 6.243, 11.125], [6.61, 2.764, 12.166], [8.773, 6.322, 15.443], [6.7, 4.818, 6.841], [1.29, 4.928, 7.732], [6.319, 1.272, 12.625], [8.829, 9.722, 9.252], [6.352, 5.789, 23.561], [1.102, 8.543, 21.801], [2.708, 3.328, 18.097], [1.094, 5.815, 21.609], [0.871, 2.85, 18.469], [2.973, 7.111, 19.853], [4.612, 2.046, 17.521], [4.606, 8.545, 21.789], [4.605, 0.57, 21.604], [6.353, 0.539, 23.557], [6.881, 7.605, 16.635], [2.85, 5.79, 23.555], [9.855, 9.663, 22.098], [8.101, 1.826, 23.194], [9.317, 6.945, 18.053], [8.101, 7.075, 23.191], [0.799, 1.288, 19.618], [2.912, 1.931, 19.585], [7.453, 5.061, 17.485], [4.602, 1.828, 23.188], [4.601, 3.294, 21.798], [4.57, 0.792, 19.506], [6.458, 4.588, 19.85], [9.852, 8.228, 23.626], [4.624, 10.061, 17.83], [7.979, 0.837, 19.442], [6.35, 8.23, 23.613], [4.602, 6.015, 19.422], [4.602, 7.08, 23.182], [5.906, 0.196, 15.432], [6.35, 2.98, 23.622], [6.225, 2.007, 19.693], [1.098, 3.291, 21.798], [9.849, 5.786, 23.561], [8.108, 8.54, 21.8], [10.023, 9.012, 18.027], [9.848, 4.41, 22.091], [9.849, 2.978, 23.618], [6.503, 7.148, 19.475], [9.865, 5.047, 19.947], [8.094, 5.829, 19.389], [2.849, 4.411, 22.091], [9.75, 9.957, 19.817], [2.856, 8.23, 23.612], [2.74, 8.651, 18.464], [9.856, 0.538, 23.57], [0.079, 6.074, 16.554], [2.8, 9.886, 16.042], [2.85, 2.979, 23.618], [2.855, 9.662, 22.087], [8.108, 0.564, 21.613], [4.603, 5.815, 21.605], [7.959, 9.77, 17.886], [1.1, 1.826, 23.19], [2.857, 0.538, 23.555], [1.562, 5.306, 17.693], [8.89, 0.632, 14.148], [3.134, 9.802, 19.998], [6.198, 3.327, 18.142], [6.352, 4.411, 22.092], [8.099, 3.287, 21.798], [1.099, 7.077, 23.19], [9.465, 1.987, 19.857], [6.29, 9.908, 19.914], [8.1, 5.814, 21.609], [1.231, 5.98, 19.584], [4.525, 4.578, 18.0], [1.346, 10.368, 18.17], [1.098, 0.568, 21.609], [2.198, 2.039, 16.399], [6.359, 9.663, 22.087], [6.157, 8.634, 18.161], [0.075, 4.256, 15.593], [9.512, 7.048, 13.459], [1.3, 0.454, 16.424], [1.979, 3.632, 13.84], [10.307, 7.775, 11.702], [5.258, 0.556, 13.773], [7.995, 0.564, 16.038], [10.071, 10.46, 16.55], [4.415, 7.512, 17.959], [7.63, 2.007, 17.553], [2.349, 2.116, 14.618], [2.814, 4.619, 19.933], [0.911, 7.93, 19.088], [0.971, 7.914, 16.548], [3.959, 1.468, 14.588], [10.186, 4.81, 12.96], [2.008, 8.348, 14.684], [4.32, 0.617, 16.285], [5.491, 5.714, 13.275], [-0.011, 8.926, 14.198]]}, "run_times": ["melt and quench of 2 cells with the learned potential PET-MAD, 64 runs (164 atoms): 1,995 to 9,779 s each on 4 vCPUs (AMD EPYC, Intel Xeon).", "r²SCAN relaxation, 128 runs (164 atoms): 112 to 1,323 s each on 16 vCPUs (AMD EPYC, Intel Xeon).", "HSE06 single point, 4 runs (164 atoms): 465 to 847 s each on 16 vCPUs (AMD EPYC, Intel Xeon)."]}